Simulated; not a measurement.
{"material": "ZnO with Ca on 8.33% of the cation sites, as a (0001) film at 0% biaxial strain", "series": ["ZnO with 4 X on cation sites, in a cell of 48 formula units, as a film at 0% strain: the element X changes", "ZnO with n Ca on cation sites, in a cell of 48 formula units, as a film at 0% strain: the number n changes", "ZnO with 4 Ca on cation sites, in a cell of 48 formula units, as a film: the strain changes"], "method": "Plane-wave PAW DFT in our DFT code, with static nuclei, in a neutral periodic cell of 48 formula units, Zn44Ca4O48. Structures were searched with the learned potential PET-MAD, which also proposed the steps, and relaxed on r²SCAN+rVV10's forces at the k-point (¼, ¼, ¼). Values in r²SCAN, PBEsol and LDA are each relaxed again in that functional, on its own lattice, and HSE06's are single points on the r²SCAN+rVV10 structures. Energies, gaps and charges are taken on four k-points that include Γ, after a search for lower electronic states, which also tries spin in the main method, and in the others if the gap is narrow. A gap is between the last filled and the first empty level there, a defect's included. The smooth cutoff is centred at 570 eV, or 510 eV in HSE06. The film is a bulk cell with no surfaces, whose plane is held at this strain from the same composition's stress-free wurtzite phase (positive is tensile). Its height is free. The cations are in one fixed quasi-random arrangement. Coordinations are Hoppe's effective ones, with their weighted bond lengths. The dopants' and vacancies' sites aren't searched again in the reversed state, so it can differ in energy. Uniform reversal is a climbing elastic band on which the columns of atoms along c are held in step. The atoms are otherwise free. A barrier is its top over the starting state. That top wasn't tested for a second unstable direction, so a lower way may lie beside it. The polarisation is half the charge that a reversal moves along c, by Berry phases. Those phases, and the images' and the reversed state's energies, are at (¼, ¼, ¼). The steepest slope is the field along c at which the band's own path would run downhill throughout. Nothing is relaxed in a field, so it only estimates the intrinsic coercive field. Real films switch by nuclei and moving walls, at lower fields. The free path holds no atoms, and its barrier depends on the cell's size. It was searched with PET-MAD, on which its way between the saddles rests. The other methods have only the saddle that is highest in the main one.", "known_errors": ["The checks against measurements give mean differences, for r²SCAN+rVV10 unless another method is named. Our marks were set beforehand. A value's is in brackets, and changes between compositions or stresses have to be within 50% of their size, with 80% going the right way.", "The polarisation, against the remanent one of AlScN, AlBN, AlYN, AlGdN, GaScN and ZnMgO films: 7% off on 15 values (mark 10%); the changes are 37% off; 6 of 6 go the right way. This met our marks.", "The steepest slope of a uniform reversal's energy against its polarisation, in stress-free cells, against alloy films' coercive fields: 4.0 times as large on 9 values (mark 50%). This missed our marks. In clamped AlScN it's 6 times. Films switch by nuclei and moving walls.", "That slope's relative changes, against those of coercive fields: the changes are 39% off; 12 of 14 go the right way. This met our marks.", "Barriers have no measured values. Other dopants weren't checked, nor the effects of vacancies.", "VASP's r²SCAN+rVV10 differs by 1% on 6 barriers (of 228 meV per formula unit on average).", "In undoped crystals, on 24 barriers (of 409 meV per formula unit on average), the differences from the RPA are 3% for r²SCAN+rVV10, 4% for r²SCAN, 8% for PBEsol, 4% for LDA and 2% for HSE06.", "The free path is searched twice, the second time harder, and the lower sound one is kept. ", "Our DFT code warns that the Berry phases' mesh is coarse, but 2×2×4 k-points changed 7 polarisations by 0.2% at most.", "Another quasi-random arrangement of the dopants changed 12 uniform barriers by 4% on average, and 19 meV per formula unit at most."], "starting_state": {"r²SCAN+rVV10": {"a_A": 3.271, "c_A": 5.208, "c_over_a": 1.592, "mean_u": 0.3834, "least_and_most_buckling_of_a_column_A": [0.48, 0.65], "volume_per_cation_site_A3": 24.13, "by_element": {"Zn": {"coordination": 4.0, "bond_A": 1.971, "bader_charge_e": 1.28}, "Ca": {"coordination": 4.0, "bond_A": 2.199, "bader_charge_e": 1.54}, "O": {"coordination": 3.9, "bond_A": 1.979, "bader_charge_e": -1.3}}, "mean_stress_in_the_plane_GPa": 0.0}, "gap_eV": {"r²SCAN+rVV10": 1.45, "HSE06": 2.79}}, "uniform_reversal": {"by the layered hexagonal structure": {"motion": "Each buckled layer flattens, and buckles the other way.", "barrier_meV_per_formula_unit": {"r²SCAN+rVV10": 219.2, "r²SCAN": 217.6, "PBEsol": 217.2, "LDA": 234.9, "HSE06": 252.2}, "polarisation_uC_per_cm2": {"r²SCAN+rVV10": 80.7, "r²SCAN": 80.3, "PBEsol": 81.4, "LDA": 83.7}, "steepest_slope_as_a_field_there_and_back_MV_per_cm": {"r²SCAN+rVV10": [26.1, 26.1], "r²SCAN": [26.1, 26.1], "PBEsol": [25.9, 25.8], "LDA": [28.1, 28.0]}, "reversed_state's_energy_meV_per_formula_unit": {"r²SCAN+rVV10": 0.0, "r²SCAN": 0.0, "PBEsol": 0.0, "LDA": 0.0}, "r²SCAN+rVV10": {"anions'_mean_travel_against_the_cations_A": 1.214, "effective_charge_of_an_anion_over_that_travel_e": -2.0, "images": {"charge_switched_uC_per_cm2": [0.0, 5.7, 16.1, 31.2, 48.0, 64.6, 80.8, 97.2, 113.9, 130.8, 145.8, 155.9, 161.4], "energy_meV_per_formula_unit": [0.0, 8.4, 39.4, 95.0, 158.0, 203.3, 219.4, 203.0, 156.6, 93.4, 38.3, 8.3, 0.0], "largest_force_left_eV_per_A": 0.03}}, "top": {"r²SCAN+rVV10": {"a_A": 3.271, "c_A": 4.856, "c_over_a": 1.484, "mean_u": 0.5, "least_and_most_buckling_of_a_column_A": [-0.01, 0.01], "volume_per_cation_site_A3": 22.5, "by_element": {"Zn": {"coordination": 3.2, "bond_A": 1.885, "bader_charge_e": 1.3}, "Ca": {"coordination": 4.5, "bond_A": 2.165, "bader_charge_e": 1.51}, "O": {"coordination": 3.1, "bond_A": 1.893, "bader_charge_e": -1.31}}, "mean_stress_in_the_plane_GPa": -18.3}, "gap_eV": {"r²SCAN+rVV10": 1.69, "HSE06": 3.09}}}}, "lowest_free_path_found": {"search": "PET-MAD relaxed 10 paths, towards 1 reversed state. The one that was kept, by its r²SCAN+rVV10 top, began as the route by the layered hexagonal structure, taken by single columns. It has 18 high summits in PET-MAD, of which r²SCAN+rVV10 refined 1.", "barrier_meV_per_formula_unit": {"r²SCAN+rVV10": 59.1, "r²SCAN": 53.7, "PBEsol": 52.2, "LDA": 59.5, "HSE06": 50.6}, "r²SCAN+rVV10": {"barrier_eV_per_cell": 2.84, "barrier_over_the_lowest_uniform_one": 0.27, "columns_at_the_top": {"under a fifth of the way": 9, "on their way": 1, "over four fifths of the way": 14}}, "top": {"r²SCAN+rVV10": {"a_A": 3.271, "c_A": 5.284, "c_over_a": 1.615, "mean_u": 0.5255, "least_and_most_buckling_of_a_column_A": [-0.69, 0.67], "volume_per_cation_site_A3": 24.49, "by_element": {"Zn": {"coordination": 3.9, "bond_A": 1.961, "bader_charge_e": 1.28}, "Ca": {"coordination": 4.0, "bond_A": 2.201, "bader_charge_e": 1.54}, "O": {"coordination": 3.8, "bond_A": 1.97, "bader_charge_e": -1.3}}, "mean_stress_in_the_plane_GPa": -1.5}, "gap_eV": {"r²SCAN+rVV10": 1.45, "HSE06": 2.8}}}, "changes": {"from": "ZnO with Ca on 8.33% of the cation sites, stress-free", "the barrier to uniform reversal by the layered hexagonal structure, in meV per formula unit": {"r²SCAN+rVV10": 127.1, "r²SCAN": 114.5, "PBEsol": 112.8, "LDA": 130.4, "HSE06": 136.6, "methods_agree_on_the_sign": "yes"}, "the barrier on the lowest free path found, in meV per formula unit": {"r²SCAN+rVV10": 2.3, "r²SCAN": 1.3, "PBEsol": 1.3, "LDA": 1.8, "HSE06": 3.1, "methods_agree_on_the_sign": "too close to tell"}, "the polarisation that reverses by the layered hexagonal structure, in μC/cm²": {"r²SCAN+rVV10": 0.0, "r²SCAN": 0.0, "PBEsol": 0.0, "LDA": 0.0, "methods_agree_on_the_sign": "too close to tell"}}, "r²SCAN+rVV10_structure_at_the_top_by_the_layered_hexagonal_structure": {"cell_A": [[9.814, 0.0, 0.0], [0.0, 11.332, 0.0], [0.0, 0.0, 9.712]], "fractional_positions": {"Zn": "0.0016 0.0023 0.9722; 0.1673 0.2526 0.9727; 0.0042 0.1694 0.2170; 0.1643 0.4196 0.2177; 0.9935 0.0049 0.4689; 0.1622 0.2500 0.4683; 0.0005 0.1703 0.7259; 0.1643 0.4157 0.7190; 0.9993 0.4982 0.9678; 0.1651 0.7480 0.9700; 0.0019 0.6636 0.2173; 0.1620 0.9118 0.2186; 0.9904 0.4989 0.4734; 0.1575 0.7459 0.4701; 0.9981 0.6630 0.7256; 0.1590 0.9135 0.7212; 0.3301 0.9971 0.9709; 0.4990 0.2446 0.9728; 0.3291 0.1655 0.2156; 0.4956 0.4086 0.2208; 0.5051 0.2448 0.4702; 0.3269 0.1596 0.7274; 0.3337 0.5010 0.9675; 0.5003 0.7533 0.9697; 0.3327 0.6681 0.2128; 0.4994 0.9247 0.2184; 0.5079 0.7518 0.4727; 0.3321 0.6747 0.7257; 0.5015 0.9187 0.7241; 0.6684 0.9995 0.9687; 0.8338 0.2491 0.9743; 0.6679 0.1672 0.2164; 0.8349 0.4114 0.2174; 0.6740 0.0035 0.4744; 0.8344 0.2498 0.4676; 0.6734 0.1606 0.7249; 0.8353 0.4144 0.7248; 0.6672 0.4998 0.9709; 0.8363 0.7528 0.9704; 0.8367 0.9249 0.2210; 0.6711 0.5009 0.4731; 0.8372 0.7533 0.4733; 0.6706 0.6748 0.7245; 0.8391 0.9181 0.7227", "Ca": "0.3293 0.9963 0.4709; 0.5039 0.4103 0.7236; 0.3303 0.5057 0.4678; 0.6699 0.6672 0.2200", "O": "0.0034 0.0055 0.2118; 0.1674 0.2531 0.2120; 0.9992 0.1671 0.4788; 0.1469 0.4115 0.4575; 0.0015 0.0046 0.7295; 0.1685 0.2515 0.7289; 0.0005 0.1692 0.9641; 0.1686 0.4190 0.9802; 0.9960 0.4998 0.2123; 0.1659 0.7463 0.2100; 0.9963 0.6614 0.4785; 0.1419 0.9075 0.4629; 0.0004 0.4974 0.7289; 0.1620 0.7498 0.7303; 0.9977 0.6649 0.9643; 0.1655 0.9148 0.9769; 0.3282 0.9996 0.2276; 0.4974 0.2440 0.2116; 0.3322 0.1829 0.4699; 0.5153 0.4091 0.4802; 0.3277 0.9930 0.7145; 0.5003 0.2241 0.7305; 0.3301 0.1632 0.9732; 0.4980 0.4141 0.9630; 0.3355 0.5011 0.2262; 0.4861 0.7621 0.2104; 0.3342 0.6916 0.4723; 0.5199 0.9132 0.4804; 0.3196 0.5095 0.7108; 0.5020 0.7508 0.7318; 0.3347 0.6663 0.9673; 0.4989 0.9204 0.9620; 0.6675 0.0004 0.2131; 0.8366 0.2460 0.2268; 0.6701 0.1660 0.4617; 0.8301 0.4139 0.4714; 0.6711 0.9961 0.7303; 0.8321 0.2498 0.7153; 0.6691 0.1666 0.9795; 0.8333 0.4141 0.9707; 0.6639 0.4811 0.2101; 0.8536 0.7625 0.2305; 0.6705 0.6654 0.4646; 0.8339 0.9177 0.4746; 0.6838 0.5120 0.7331; 0.8375 0.7532 0.7130; 0.6692 0.6689 0.9790; 0.8355 0.9174 0.9692"}}, "run_times": ["one route's r²SCAN+rVV10 relaxations and elastic bands in our DFT code, with starts and steps from PET-MAD (96 atoms): 819 s on 8 vCPUs (AMD EPYC 9755).", "a search for paths with PET-MAD, and its r²SCAN+rVV10 saddles in our DFT code, 2 runs (96 atoms): 2,109 to 5,429 s each on 16 vCPUs (AMD EPYC 9755).", "r²SCAN+rVV10 single points in our DFT code, with a search for lower electronic states and Bader charges (96 atoms): 570 s on 8 vCPUs (AMD EPYC 9755).", "the phases, bands and saddle relaxed again in r²SCAN, in our DFT code, with steps from PET-MAD (96 atoms): 759 s on 8 vCPUs (AMD EPYC 9755).", "r²SCAN single points in our DFT code, with a search for lower electronic states (96 atoms): 96 s on 8 vCPUs (AMD EPYC 9755).", "the phases, bands and saddle relaxed again in PBEsol, in our DFT code, with steps from PET-MAD (96 atoms): 446 s on 8 vCPUs (AMD EPYC 9755).", "PBEsol single points in our DFT code, with a search for lower electronic states (96 atoms): 98 s on 8 vCPUs (AMD EPYC 9755).", "the phases, bands and saddle relaxed again in LDA, in our DFT code, with steps from PET-MAD (96 atoms): 426 s on 8 vCPUs (AMD EPYC 9755).", "LDA single points in our DFT code, with a search for lower electronic states (96 atoms): 81 s on 8 vCPUs (AMD EPYC 9755).", "HSE06 single points in our DFT code, with a search for lower electronic states (96 atoms): 29 s on one H100.", "r²SCAN+rVV10 single points in our DFT code, with a search for lower electronic states and Berry phases (96 atoms): 376 s on 8 vCPUs (Intel Xeon Platinum 8488C).", "r²SCAN single points in our DFT code, with a search for lower electronic states and Berry phases (96 atoms): 210 s on 8 vCPUs (AMD EPYC 9755).", "PBEsol single points in our DFT code, with a search for lower electronic states and Berry phases (96 atoms): 180 s on 8 vCPUs (AMD EPYC 9755).", "LDA single points in our DFT code, with a search for lower electronic states and Berry phases (96 atoms): 180 s on 8 vCPUs (AMD EPYC 9755)."]}